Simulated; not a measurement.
{"formula": "BaCaAu5Si2", "space_group": "P4/mmm", "property": "plasma frequency and Fermi velocity", "method": {"name": "r²SCAN", "program": "The DFT code and BoltzTraP2 26.3.1", "known_error": "In our tests on 28 metals, its plasma frequencies missed the measured ones by 13% in the median and were mostly too high, most of all in the magnets Fe and FeSn, at 1.7 and 2.6 times the measured."}, "notes": ["BoltzTraP2 interpolated the bands from 243 irreducible k-points. The sums over the Fermi surface are at 300 K, without spin–orbit coupling. The plasma frequency is Drude's, unscreened. All electrons are taken to have one mean free path λ, which isn't calculated. Correlations that make electrons heavier are left out."], "values": {"plasma_frequency_eV": 4.14, "rms_fermi_velocity_1e5_m_per_s": 7.66, "resistivity_times_mean_free_path_1e-16_ohm_m2": 23.7, "lowest_plasma_frequency_eV": 3.4, "highest_plasma_frequency_eV": 4.46, "resistivity_times_mean_free_path_along_best_axis_1e-16_ohm_m2": 21.6, "resistivity_times_mean_free_path_along_worst_axis_1e-16_ohm_m2": 29.4}, "structure": {"cell": {"a": 4.759, "c": 9.63}, "sites": [["Ba", "1a", 0, 0, 0], ["Ca", "1b", 0, 0, 0.5], ["Au", "1c", 0.5, 0.5, 0], ["Au", "4i", 0, 0.5, 0.3041], ["Si", "2h", 0.5, 0.5, 0.2507]], "relaxed_in": "r²SCAN", "starting_structure": "a calculated one from the Alexandria database"}, "ground_state": {"method": "r²SCAN", "program": "dft", "energy_above_hull_meV_per_atom": 87, "magnetic_order": "none"}, "notes_on_the_results": {"notes": ["The plasma frequency is 4.46 eV in the ab plane and 3.40 along c, with a root mean square of 4.14. On their own k-mesh, these sums have 0.27 states per eV and atom at the Fermi level.", "The resistivity times λ is 21.6 × 10⁻¹⁶ Ω m² in the ab plane and 29.4 along c, with a harmonic mean of 23.7."]}, "run_times": {"this_property": ["r²SCAN single point with band energies (9 atoms, 192 k-points, bands at 50 k-points): 31 s on 4 vCPUs (Intel Xeon).", "r²SCAN single point with band energies, 4 runs (9 atoms, 192 k-points): from 11 s (bands at 243 k-points) to 20 s (bands at 320 k-points) on 16 vCPUs (Intel Xeon), summing to 65 s.", "BoltzTraP2, band interpolation and Boltzmann transport, 3 runs (9 atoms, 6 bands): from 5 s (50 irreducible k-points) to 7 s (243 irreducible k-points) on 4 vCPUs (Intel Xeon), summing to 19 s.", "Together these used 21 vCPU-minutes."]}}